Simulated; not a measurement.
{"formula": "Zr3Co2RuGa3", "space_group": "P-62m", "property": "Bader charges", "method": {"name": "r²SCAN, with Bader's analysis of the density", "program": "our DFT code", "known_error": "In our tests on over 100 crystals, our DFT code's and VASP's mean charges of an element differed by 0.01 e in the median, and by about 0.3 e at most, in perchlorates, where our DFT code's match a calculation with all the electrons."}, "notes": ["A Bader charge is not an oxidation state: in a salt it's usually smaller, and in an alloy it also counts how the atoms share the space.", "Our own script averages the atoms' charges, and gives any maximum of the density on a bond between two like atoms of a non-metal or metalloid to those atoms.", "Electrons between the atoms, as in an electride, count as an atom's unless the density has a maximum there.", "The remaining notes are on the crystal's structure and ground state.", "r²SCAN puts the magnetic metals Cr, Fe and Co too low in energy beside many of their compounds, so one that has been made can seem unstable, most of all where that element is among its competing phases.", "r²SCAN can give a metal moments that are too large, or that the real one lacks, and can choose the wrong order."], "structure": {"cell": {"a": 7.126, "c": 3.263}, "sites": [["Zr", "3f", 0.3951, 0, 0], ["Co", "2d", "1/3", "2/3", 0.5], ["Ru", "1a", 0, 0, 0], ["Ga", "3g", 0.7193, 0, 0.5]], "relaxed_in": "r²SCAN", "starting_structure": "a calculated one from the Open Quantum Materials Database"}, "values": {"mean_charges_e": {"Zr": 1.48, "Co": -1.19, "Ru": -1.08, "Ga": -0.33}, "mean_basin_volumes_Å3": {"Zr": 14.0, "Co": 17.2, "Ru": 19.2, "Ga": 16.0}}, "ground_state": {"method": "r²SCAN", "program": "our DFT code", "energy_above_hull_meV_per_atom": 26, "magnetic_order": "antiferromagnetic"}, "run_times": {"this_property": ["Our DFT code, r²SCAN single point with Bader charges (9 atoms, 735 k-points, spin-polarised): 47 s on 16 vCPUs (AMD EPYC)."]}}